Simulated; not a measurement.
{"formula": "SrPd6Cu6", "space_group": "Immm", "property": "electric field gradients and quadrupole couplings", "method": {"name": "r²SCAN", "program": "our DFT code", "known_error": "In our tests on 74 crystals, 83 quadrupole couplings of various elements lay typically 10% from the measured ones, and within 25% four times in five, though small ones can be far off."}, "notes": ["The gradients are for atoms at rest. Vzz is the tensor's principal value of largest size. A coupling is the size of eQVzz/h, for the isotope's tabulated quadrupole moment Q (Stone, IAEA, INDC(NDS)-0833, 2021). A site's number counts its element's sites in the structure's order."], "caution": "Some of these results are doubtful; see the notes after them.", "structure": {"cell": {"a": 4.953, "b": 8.673, "c": 8.835}, "sites": [["Sr", "2a", 0, 0, 0], ["Pd", "4g", 0, 0.3479, 0], ["Pd", "4h", 0, 0.297, 0.5], ["Pd", "4i", 0, 0, 0.3494], ["Cu", "4j", 0.5, 0, 0.2363], ["Cu", "8k", 0.25, 0.25, 0.25]], "relaxed_in": "r²SCAN", "starting_structure": "a calculated one from the Alexandria database"}, "values": {"sites": {"Sr": {"Vzz_1e21_V_per_m2": -0.55, "asymmetry": 0.47, "isotope": "87Sr", "quadrupole_coupling_size_MHz": 4.08, "highest_NQR_line_MHz": 0.668}, "Pd1": {"Vzz_1e21_V_per_m2": -1.75, "asymmetry": 0.58, "isotope": "105Pd", "quadrupole_coupling_size_MHz": 27.9, "highest_NQR_line_MHz": 7.92}, "Pd2": {"Vzz_1e21_V_per_m2": -2.5, "asymmetry": 0.09, "isotope": "105Pd", "quadrupole_coupling_size_MHz": 40.0, "highest_NQR_line_MHz": 12.0}, "Pd3": {"Vzz_1e21_V_per_m2": 1.56, "asymmetry": 0.7, "isotope": "105Pd", "quadrupole_coupling_size_MHz": 24.8, "highest_NQR_line_MHz": 6.91}, "Cu1": {"Vzz_1e21_V_per_m2": 0.43, "asymmetry": 0.99, "isotope": "63Cu", "quadrupole_coupling_size_MHz": 2.26, "highest_NQR_line_MHz": 1.3}, "Cu2": {"Vzz_1e21_V_per_m2": -1.65, "asymmetry": 0.78, "Vzz_axis": "at 70° to its shortest bond (to Cu)", "isotope": "63Cu", "quadrupole_coupling_size_MHz": 8.77, "highest_NQR_line_MHz": 4.81}}}, "ground_state": {"method": "r²SCAN", "program": "our DFT code", "energy_above_hull_meV_per_atom": 13, "magnetic_order": "none"}, "notes_on_the_results": {"notes": ["At Cu1, a coarser mesh of k-points changes the gradient by 7%.", "By Löwdin's projections, Cu1's d orbitals hold 9.79 electrons, and dxy + dx²−y² − (dxz + dyz)/2 − dz² is −0.01, with z along the axis of Vzz; Cu2's d orbitals hold 9.77 electrons, and dxy + dx²−y² − (dxz + dyz)/2 − dz² is +0.01, with z along the axis of Vzz. These counts move charge from anions to cations, so they compare only between sites with like neighbours, and to about 0.03 electron. A positive imbalance makes Vzz more positive, but uneven p orbitals, which aren't counted, often outweigh it.", "The gradient at Pd1, Pd2 and Pd3 is what is left of large parts that cancel. In our repeats of gradients over 0.3 × 10²¹ V/m² that passed our other checks, our DFT code's and VASP's sizes differed by over a quarter at 3 of 36 sites of Pd and 12 of 55 of Pt.", "At Sr, Pd1, Pd2 and Pd3, a coarser mesh of k-points may change the gradient by up to a quarter, or by 0.04 × 10²¹ V/m² where it is small.", "Where the asymmetry is near 1, Vzz's sign and axis say little."]}, "run_times": {"this_property": ["Our DFT code, r²SCAN single point with electric field gradients, 2 runs (13 atoms): 17 s (500 k-points) and 35 s (1,215 k-points) on 16 vCPUs (AMD EPYC).", "Our DFT code, r²SCAN single point (13 atoms, 500 k-points): 20 s on 16 vCPUs (AMD EPYC).", "Together these used 19 vCPU-minutes."]}}